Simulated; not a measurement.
{"formula": "Pb3ZrTi2O9", "space_group": "Pmm2", "property": "infrared spectrum", "method": {"name": "r²SCAN, from the harmonic vibrations at Γ and the Born charges", "program": "dft", "known_error": "In our tests of r²SCAN on 200 measured infrared and Raman lines of 41 crystals, half of the frequencies were within 1.6% and nine in ten within 7%, soft ones worst, but no intensity was compared with a measurement."}, "notes": ["By symmetry, the optical modes are 5A2, seen in Raman spectra alone; and 14A1 + 9B1 + 14B2, seen in both Raman and infrared spectra.", "Only a few kinds of bond are examined in naming a mode's motion, so it may also stretch others.", "The lines are at their harmonic, transverse frequencies. Stability away from Γ wasn't calculated. Intensities are areas, averaged over directions and for a mole of the formula as it's written. A relative one has the largest as 100, and is null where symmetry forbids the line. Brackets give the direction of the field that is absorbed. Only the main shares of the kinetic energy are given.", "r²SCAN can greatly overstate the polar distortion of a salt of Pb or Bi, and the frequencies and the static permittivity may then be well off.", "The values leave out spin–orbit coupling.", "The remaining notes are on the crystal's structure and ground state.", "The gap in r²SCAN is typically 20 to 30% too narrow, by our tests."], "structure": {"cell": {"a": 3.965, "b": 11.792, "c": 4.367}, "sites": [["Pb", "1a", 0, 0, 0], ["Pb", "2g", 0, 0.3251, 0.0011], ["Zr", "1d", 0.5, 0.5, 0.5586], ["Ti", "2h", 0.5, 0.1622, 0.5511], ["O", "1b", 0, 0.5, 0.6613], ["O", "1c", 0.5, 0, 0.6529], ["O", "1d", 0.5, 0.5, 0.1114], ["O", "2g", 0, 0.1625, 0.6438], ["O", "2h", 0.5, 0.163, 0.1517], ["O", "2h", 0.5, 0.3231, 0.6486]], "relaxed_in": "r²SCAN", "starting_structure": "a calculated one from the Materials Project"}, "values": {"infrared_active_lines": 37, "strongest_line_cm-1": 178, "its_intensity_km_per_mol": 4007, "total_intensity_km_per_mol": 21438, "highest_polar_longitudinal_frequency_cm-1": 822, "lines": [{"frequency_cm-1": 43, "symmetry": "A2", "relative_intensity": null, "raman_active": true, "kinetic_energy": "Pb 97%"}, {"frequency_cm-1": 47, "symmetry": "B1 (∥ a)", "relative_intensity": 3, "raman_active": true, "kinetic_energy": "Pb 94%"}, {"frequency_cm-1": 64, "symmetry": "A1 (∥ c)", "relative_intensity": 0, "raman_active": true, "kinetic_energy": "Pb 87%"}, {"frequency_cm-1": 65, "symmetry": "B2 (∥ b)", "relative_intensity": 13, "raman_active": true, "kinetic_energy": "Pb 67%, O 21%"}, {"frequency_cm-1": 68, "symmetry": "B1 (∥ a)", "relative_intensity": 37, "raman_active": true, "kinetic_energy": "O 42%, Pb 34%, Zr 23%"}, {"frequency_cm-1": 68, "symmetry": "B2 (∥ b)", "relative_intensity": 20, "raman_active": true, "kinetic_energy": "Pb 57%, O 30%"}, {"frequency_cm-1": 90, "symmetry": "A1 (∥ c)", "relative_intensity": 0, "raman_active": true, "kinetic_energy": "Pb 89%"}, {"frequency_cm-1": 94, "symmetry": "B2 (∥ b)", "relative_intensity": 0, "raman_active": true, "kinetic_energy": "Pb 88%"}, {"frequency_cm-1": 119, "symmetry": "B1 (∥ a)", "relative_intensity": 0, "raman_active": true, "kinetic_energy": "Ti 42%, O 28%, Zr 25%"}, {"frequency_cm-1": 121, "symmetry": "A2", "relative_intensity": null, "raman_active": true, "kinetic_energy": "Ti 77%, O 21%"}, {"frequency_cm-1": 144, "symmetry": "A1 (∥ c)", "relative_intensity": 2, "raman_active": true, "kinetic_energy": "Zr 51%, Pb 26%, O 22%"}, {"frequency_cm-1": 154, "symmetry": "B2 (∥ b)", "relative_intensity": 0, "raman_active": true, "kinetic_energy": "O 64%, Ti 26%"}, {"frequency_cm-1": 168, "symmetry": "A1 (∥ c)", "relative_intensity": 14, "raman_active": true, "kinetic_energy": "O 41%, Ti 32%, Pb 27%"}, {"frequency_cm-1": 178, "symmetry": "B1 (∥ a)", "relative_intensity": 100, "raman_active": true, "kinetic_energy": "O 52%, Ti 36%", "motion": "stretches Ti–O"}, {"frequency_cm-1": 196, "symmetry": "B2 (∥ b)", "relative_intensity": 40, "raman_active": true, "kinetic_energy": "O 62%, Zr 21%"}, {"frequency_cm-1": 213, "symmetry": "B2 (∥ b)", "relative_intensity": 17, "raman_active": true, "kinetic_energy": "O 52%, Zr 41%"}, {"frequency_cm-1": 221, "symmetry": "A2", "relative_intensity": null, "raman_active": true, "kinetic_energy": "O 82%, Ti 17%", "motion": "stretches Ti–O"}, {"frequency_cm-1": 235, "symmetry": "B2 (∥ b)", "relative_intensity": 33, "raman_active": true, "kinetic_energy": "O 54%, Ti 41%"}, {"frequency_cm-1": 241, "symmetry": "A1 (∥ c)", "relative_intensity": 0, "raman_active": true, "kinetic_energy": "O 64%, Ti 31%"}, {"frequency_cm-1": 253, "symmetry": "B1 (∥ a)", "relative_intensity": 9, "raman_active": true, "kinetic_energy": "O 78%, Zr 21%"}, {"frequency_cm-1": 269, "symmetry": "B1 (∥ a)", "relative_intensity": 0, "raman_active": true, "kinetic_energy": "O 89%"}, {"frequency_cm-1": 285, "symmetry": "A1 (∥ c)", "relative_intensity": 0, "raman_active": true, "kinetic_energy": "O 95%"}, {"frequency_cm-1": 286, "symmetry": "A2", "relative_intensity": null, "raman_active": true, "kinetic_energy": "O 97%"}, {"frequency_cm-1": 287, "symmetry": "B2 (∥ b)", "relative_intensity": 0, "raman_active": true, "kinetic_energy": "O 92%"}, {"frequency_cm-1": 289, "symmetry": "A1 (∥ c)", "relative_intensity": 1, "raman_active": true, "kinetic_energy": "O 89%"}, {"frequency_cm-1": 295, "symmetry": "B2 (∥ b)", "relative_intensity": 5, "raman_active": true, "kinetic_energy": "O 96%"}, {"frequency_cm-1": 303, "symmetry": "A1 (∥ c)", "relative_intensity": 4, "raman_active": true, "kinetic_energy": "O 89%"}, {"frequency_cm-1": 317, "symmetry": "A1 (∥ c)", "relative_intensity": 16, "raman_active": true, "kinetic_energy": "O 81%"}, {"frequency_cm-1": 319, "symmetry": "B1 (∥ a)", "relative_intensity": 0, "raman_active": true, "kinetic_energy": "O 99%"}, {"frequency_cm-1": 364, "symmetry": "B2 (∥ b)", "relative_intensity": 1, "raman_active": true, "kinetic_energy": "O 71%, Ti 29%"}, {"frequency_cm-1": 383, "symmetry": "A1 (∥ c)", "relative_intensity": 38, "raman_active": true, "kinetic_energy": "O 67%, Ti 32%"}, {"frequency_cm-1": 433, "symmetry": "A2", "relative_intensity": null, "raman_active": true, "kinetic_energy": "O 100%", "motion": "stretches Ti–O"}, {"frequency_cm-1": 447, "symmetry": "B2 (∥ b)", "relative_intensity": 3, "raman_active": true, "kinetic_energy": "O 69%, Ti 21%"}, {"frequency_cm-1": 458, "symmetry": "B1 (∥ a)", "relative_intensity": 9, "raman_active": true, "kinetic_energy": "O 100%", "motion": "stretches Ti–O"}, {"frequency_cm-1": 486, "symmetry": "A1 (∥ c)", "relative_intensity": 0, "raman_active": true, "kinetic_energy": "O 64%, Ti 36%"}, {"frequency_cm-1": 523, "symmetry": "B2 (∥ b)", "relative_intensity": 60, "raman_active": true, "kinetic_energy": "O 93%", "motion": "stretches Ti–O"}, {"frequency_cm-1": 567, "symmetry": "A1 (∥ c)", "relative_intensity": 13, "raman_active": true, "kinetic_energy": "O 93%"}, {"frequency_cm-1": 615, "symmetry": "B1 (∥ a)", "relative_intensity": 29, "raman_active": true, "kinetic_energy": "O 93%"}, {"frequency_cm-1": 659, "symmetry": "B2 (∥ b)", "relative_intensity": 0, "raman_active": true, "kinetic_energy": "O 84%", "motion": "stretches Ti–O"}, {"frequency_cm-1": 690, "symmetry": "A1 (∥ c)", "relative_intensity": 34, "raman_active": true, "kinetic_energy": "O 83%, Ti 17%", "motion": "stretches Ti–O"}, {"frequency_cm-1": 732, "symmetry": "B2 (∥ b)", "relative_intensity": 0, "raman_active": true, "kinetic_energy": "O 88%", "motion": "stretches Ti–O"}, {"frequency_cm-1": 734, "symmetry": "A1 (∥ c)", "relative_intensity": 31, "raman_active": true, "kinetic_energy": "O 85%", "motion": "stretches Ti–O"}]}, "ground_state": {"method": "r²SCAN", "program": "dft", "energy_above_hull_meV_per_atom": 23, "magnetic_order": "none"}, "notes_on_the_results": {"notes": ["The Born charges, as means over directions and each element's atoms, are 3.52 for Pb, 5.69 for Zr, 5.28 for Ti and −2.98 for O. A line's dipole needn't follow from the mean Born charges, since their principal values run from −4.66 to −1.83 for O."]}, "run_times": {"this_property": ["r²SCAN DFPT Γ-point phonons, permittivity and Born charges with their ground state (15 atoms, 72 k-points, further k-points of its own for the field's response): 53 s on 16 vCPUs (AMD EPYC).", "r²SCAN DFPT Γ-point phonons with their ground state (15 atoms, 288 k-points): 2.2 min on 16 vCPUs (AMD EPYC).", "Together these used 49 vCPU-minutes."]}}